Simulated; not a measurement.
{"formula": "Mn6OF11", "space_group": "C2", "property": "effective masses", "method": {"name": "r²SCAN+U without spin–orbit coupling or phonons, as the bare bands' conductivity masses, averaged over each edge's carriers at 300 K", "program": "The DFT code and BoltzTraP2 26.3.1"}, "notes": ["A carrier's mass is the harmonic mean over directions.", "The distance to the next band is the least at one k-point, among the states within 0.1 eV of the edge.", "A density-of-states mass is that of one band with both spins which would hold as many carriers.", "The moments are held in their order, which a real crystal may have lost at 300 K. Another order, even of nearly the same energy, can halve or double a heavy mass.", "Values are capped at 50 mₑ. A heavier mass is only rough, and the interpolation's noise can make it far too light.", "The calculated cell is nearly 3 copies of a smaller one. That folds the bands, so the next band can be the same one, brought from another wavevector.", "These masses can depend strongly on the U, and with the same U two codes differed by a quarter in one of our tests. Real carriers in such a crystal may hop as small polarons, which are left out.", "The remaining notes are on the crystal's structure and ground state.", "In our tests on five chlorides and bromides, the gap in r²SCAN with a U was up to 1.5 eV too narrow. We have tested no fluoride, whose gap may be several eV too narrow.", "r²SCAN+U can choose the wrong magnetic order, or give one to a crystal that really has none."], "caution": "Some of these results are doubtful; see the notes after them.", "values": {"electron_mass_mₑ": 1.4, "electron_masses_by_direction_mₑ": {"along b": 0.64, "along a": 1.7, "normal to the ab plane": "over 50"}, "electron_density_of_states_mass_mₑ": 2.1, "effective_density_of_conduction_states_at_300_K_per_cm3": 7.4e+19, "distance_to_the_next_conduction_band_of_its_spin_eV": 4.02, "distance_to_the_conduction_bottom_of_the_other_spin_eV": 2.88, "hole_mass_mₑ": 5.6, "hole_masses_by_direction_mₑ": {"at 4° from [101]": 3.5, "along b": 6.6, "at 17° from [10−1]": 10}, "hole_density_of_states_mass_mₑ": 3.2, "effective_density_of_valence_states_at_300_K_per_cm3": 1.4e+20, "distance_to_the_next_valence_band_of_its_spin_eV": 0.61, "distance_to_the_valence_top_of_the_other_spin_eV": 0.7}, "structure": {"cell": {"a": 9.533, "b": 6.738, "c": 7.644, "beta": 110.8}, "sites": [["Mn", "2a", 0, 0, 0], ["Mn", "2b", 0, 0.0251, 0.5], ["Mn", "4c", 0.1572, 0.536, 0.1573], ["Mn", "4c", 0.1682, 0.5298, 0.6674], ["O", "2a", 0, 0.7265, 0], ["F", "2a", 0, 0.3025, 0], ["F", "4c", 0.064, 0.5276, 0.3694], ["F", "4c", 0.0958, 0.0207, 0.2896], ["F", "4c", 0.1675, 0.2225, 0.6632], ["F", "4c", 0.1758, 0.8369, 0.6694], ["F", "4c", 0.226, 0.0179, 0.0326]], "relaxed_in": "r²SCAN+U (U = 1.7 eV on Mn)", "starting_structure": "a calculated one from the Alexandria database"}, "ground_state": {"method": "r²SCAN+U", "program": "dft", "energy_above_hull_meV_per_atom": 27, "magnetic_order": "ferrimagnetic"}, "notes_on_the_results": {"notes": ["Electrons: 0.64 mₑ along b, 1.67 along a and 68 normal to the ab plane, with a harmonic mean of 1.38. Their density-of-states mass, that of one band with both spins which would hold as many carriers as all their valleys do, is 2.05 mₑ. At the edge's own wavevector, the next band of its spin lies 4.47 eV higher. Among the states within 0.1 eV of the edge, that vertical distance falls to about 4.02 eV. The other spin's edge lies about 2.88 eV higher.", "The gap of these bands, 0.26 eV, is well under HSE06's, 1.30, but HSE06 can overstate the gaps of such compounds, so either may be the nearer.", "The real crystal may be a metal, without these band edges.", "The remaining notes are on the crystal's structure and ground state.", "Another structure of this formula, one from the Materials Project in space group P-1, lies 16 meV per atom below the crystal."], "on_the_method": {"known_error": "We have no test on magnets or on bands as narrow as its holes', whose masses depend strongly on the functional and the U, and whose real carriers often hop as small polarons."}}, "run_times": {"this_property": ["r²SCAN+U single point with band energies, 6 runs (18 atoms, 192 k-points, spin-polarised): from 23 s (bands at 1 k-point) to 97 s (bands at 320 k-points) on 16 vCPUs (AMD EPYC), summing to 6.5 min.", "BoltzTraP2, band interpolation and Boltzmann transport (18 atoms, 2 bands, 580 irreducible k-points): 6 s on 4 vCPUs (AMD EPYC).", "Together these used 1.7 vCPU-hours."]}}